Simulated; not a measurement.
{"formula": "BaTi5O11", "space_group": "P2_1/c", "property": "the electronic and static permittivities, Born charges and optical vibrations at Γ", "method": {"name": "the dielectric response, starting from the crystal as relaxed in PBE+D3", "program": "our DFT code", "run_in": "PBE+D3", "as_run": ["Our DFT code calculated the response to a field and the vibrations at Γ by perturbation theory in PBE+D3, for the relaxed crystal."], "by_quantity": ["birefringence: PBE+D3, of the electrons alone, at long wavelengths; in size", "refractive index: PBE+D3, of the electrons alone, at long wavelengths"], "in_general": "Perturbation theory gives the electronic permittivity and, except in most magnets, the Born charges. Where it can't take the ground state's functional, another stands in. Harmonic vibrations give the ions' part. Against measurements, r²SCAN's electronic permittivity was typically 5% off (HSE06's 2%), at worst 31% high or 66% low, and the top frequency 3%. Across 120 crystals, r²SCAN's static permittivity was typically 4% off below 20, and 21% above. Our DFT code gives the electrons' response and force constants. A repeat uses VASP. Our own scripts take slopes where runs give only forces or Berry phases, impose symmetry and sum rules, find the modes, and apply Gonze and Lee's formulas."}, "notes": ["Our DFT code calculated the response to a field and the vibrations at Γ by perturbation theory in PBE+D3, for the relaxed crystal."], "values": {"electronic_permittivity": 5.92, "static_permittivity": 55.8, "refractive_index": 2.433, "birefringence": 0.075, "lowest_optical_vibration_at_Γ_in_cm⁻¹": 54, "highest_vibration_at_Γ_without_the_longitudinal_shift_in_cm⁻¹": 821, "highest_vibration_at_Γ_with_the_longitudinal_shift_in_cm⁻¹": 847}, "structure": {"cell": {"a": 7.551, "b": 14.088, "c": 9.937, "beta": 130.28}, "sites": [["Ba", "4e", 0.0347, 0.0826, 0.2348], ["Ti", "4e", 0.0218, 0.6603, 0.6547], ["Ti", "4e", 0.2391, 0.1755, 0.6889], ["Ti", "4e", 0.2949, 0.6603, 0.0509], ["Ti", "4e", 0.4766, 0.5096, 0.7304], ["Ti", "4e", 0.4928, 0.1754, 0.0711], ["O", "4e", 0.0176, 0.6024, 0.8395], ["O", "4e", 0.0104, 0.7486, 0.0047], ["O", "4e", 0.2107, 0.5712, 0.6713], ["O", "4e", 0.2363, 0.2403, 0.8714], ["O", "4e", 0.2486, 0.0865, 0.0258], ["O", "4e", 0.2634, 0.7418, 0.8739], ["O", "4e", 0.2802, 0.0832, 0.5817], ["O", "4e", 0.2961, 0.5906, 0.2266], ["O", "4e", 0.4823, 0.2417, 0.2434], ["O", "4e", 0.5007, 0.0972, 0.9127], ["O", "4e", 0.5079, 0.575, 0.1061]], "relaxed_in": "PBE+D3", "starting_structure": "a measured one from the Crystallography Open Database"}, "notes_on_the_results": {"notes": ["Electronic permittivity ε∞, with the ions held: 5.91 along b, and from 5.74 to 6.10 in the plane of a and c, with a mean of 5.92. Well below the gap and above the vibrations, the mean gives a refractive index of 2.433, and the birefringence is 0.075.", "Born charges in e, as means over directions, with their range over an element's sites: Ba +3.05, Ti +5.22 to +6.14, O −3.07 to −2.55.", "Static permittivity, with the ions free and the cell held: 54.6 along b, and from 47.3 to 65.4 in the plane of a and c, with a mean of 55.8. Of the 49.9 that the ions add to the mean, 5.50 comes from the vibration at 99 cm⁻¹ (kinetic energy 70% Ti, 17% O and 13% Ba), 5.13 from that at 158 cm⁻¹ (53% O and 44% Ti) and 4.66 from that at 161 cm⁻¹ (55% Ti and 43% O). The lowest vibration that adds 0.1 or more is at 71 cm⁻¹ (67% Ba and 27% Ti), and adds 0.13. The polar vibrations' mean frequency, weighted by what each adds and taken over inverse squares, is 153 cm⁻¹.", "Optical vibrations at Γ, without the longitudinal shift, run from 54 to 821 cm⁻¹, and number 201. The lowest one's kinetic energy is 51% Ba, 37% Ti and 13% O, and the highest one's 86% O and 14% Ti. With the field that a long polar wave brings, the highest frequency in any direction is 847 cm⁻¹."]}, "run_times": {"this_calculation": ["Our DFT code, PBE+D3 DFPT Γ-point phonons, permittivity and Born charges with their ground state (68 atoms, 18 k-points, 32-point k-mesh for the field's response in a reduced basis): 1.8 h on 16 vCPUs (AMD EPYC)."]}}